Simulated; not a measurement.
{"formula": "InGa2Te3", "space_group": "C2/m", "property": "point defect", "of": {"defect": "interstitial H"}, "method": {"name": "r²SCAN+rVV10 supercell at one k-point, searched from several starting structures in PBEsol, corrected for its size, and set against HSE06's band edges", "program": "VASP 6.6.1, with our DFT code for the band edges and the permittivity, and pydefect 0.10.1 for the correction", "known_error": "Hydrogen's levels were 0.07 eV from measured ones on average in eight semiconductors; formation energies were 0.5 eV off for Schottky and Frenkel pairs, nearly all in halides, and a like calculation of neutral oxygen vacancies was 0.8 eV off."}, "notes": ["Charges from +1 to −1 were calculated, in a supercell of 48 atoms whose images lie 10.9 Å apart. There, at one mean-value k-point, away from Γ, VASP relaxed 14 defect structures with PBEsol, and then, with r²SCAN+rVV10, the best at each charge that the defect held. A relaxation stops, often at its first step in the second functional, once it is predicted to gain under 4 meV more in the first or 8 meV in the second, and that gain is counted. One that runs out of steps may have up to 50 meV left. The size correction (after Kumagai and Oba) uses a static permittivity of 8.2 to 12.7 by axis.", "H₂ is taken as no richer than at 1000 K and 1 bar, and all else is at 0 K.", "Only its likeliest places were calculated, so a lower one may have been missed. Only the nearest neighbours are listed, so longer bonds may be left out.", "The remaining notes are on the crystal's structure and ground state.", "The gap in r²SCAN+rVV10 is typically 20 to 30% too narrow, by our tests."], "values": {"host_band_gap_eV": 1.61, "stable_charges": [1, -1], "transition_levels": [{"charges": "+1/-1", "above_valence_band_eV": 0.92, "below_conduction_band_eV": 0.7}], "formation_energy_with_fermi_level_at_valence_band_top_eV": {"+1": 0.73, "0": 2.13, "-1": 2.57}, "formation_energy_with_fermi_level_in_mid_gap_eV": 1.54, "growth_for_these_energies": {"favours_the_defect": "most", "chemical_potentials_from_elements_at_0_K_eV": {"H": -0.71}, "in_equilibrium_with": ["H₂ gas at 1000 K and 1 bar"]}, "capture_of_a_carrier": {"charge_before": 0, "captures": "electron", "zero_phonon_line_eV": 1.17, "relaxation_energy_eV": 0.48, "mean_phonon_energy_meV": 70, "huang_rhys_factor": null, "classical_barrier_to_nonradiative_capture_eV": 0.26, "emission_peak_if_radiative_eV": 0.7, "emission_width_at_300_K_eV": 0.46}}, "structure": {"cell": {"a": 17.896, "b": 4.152, "c": 10.808, "beta": 105.94}, "sites": [["In", "4i", 0.1398, 0, 0.4216], ["Ga", "4i", 0.243, 0, 0.2928], ["Ga", "4i", 0.4387, 0, 0.9159], ["Te", "4i", 0.1509, 0, 0.0534], ["Te", "4i", 0.1604, 0, 0.6903], ["Te", "4i", 0.4665, 0, 0.6842]], "relaxed_in": "r²SCAN+rVV10", "starting_structure": "a calculated one, made by putting other elements into a structure from the Materials Project or the Crystallography Open Database and relaxing it with the learned potential PET-OMat"}, "ground_state": {"method": "r²SCAN+rVV10", "program": "our DFT code", "energy_above_hull_meV_per_atom": 18, "magnetic_order": "none"}, "notes_on_the_results": {"notes": ["Aligned by the mean electrostatic potential, HSE06's valence-band top lies 0.16 eV below r²SCAN+rVV10's, and its conduction-band bottom 0.22 eV above r²SCAN+rVV10's, whose gap is 1.23 eV with the supercell's settings. These values leave out spin–orbit coupling, which narrows the ground state's gap by 0.06 eV. Unless it is said below, a deep level stays put while those edges move, so its depth changes by that edge's shift.", "The level (+1/−1) takes more than one electron at once (negative U), and there the charge 0 lies 0.48 eV higher.", "At a charge of +1, it has 2 Ga at 1.65 Å. At a charge of −1, it has 1 Ga at 1.91 Å and 2 In at 2.15 Å.", "At a charge of 0 the defect can capture an electron from the conduction-band bottom, which frees 1.17 eV. The atoms then move, by 3.7 amu^½ Å in mass-weighted distance, and give 0.48 eV to phonons, so the emission peaks at 0.70 eV. Of that relaxation, 0.06 eV is the correction for the cell's size, mostly for the ions' polarisation beyond it. The motion and its forces are only those within the cell. By the forces that set off that motion, the phonons' mean energy is 70 meV, and so the Huang–Rhys factor is 6.8. That makes the band 0.43 eV wide at half its height in the cold, and 0.46 eV at 300 K. The two states' parabolas cross 0.26 eV up, which is the classical barrier to capture without light. Any error in HSE06's gap passes into these energies. This capture is at the level (0/−1), 0.44 eV above the valence-band top and 1.17 eV below the conduction-band bottom. That isn't among the levels above, since the state at a charge of 0 misses being stable by 0.48 eV where it comes nearest. In that state, with one unpaired electron and 61% of the atoms' spin on one Te, one In, one H and one Ga, it has 1 Ga at 1.75 Å. Stiff modes rule the phonons' mean energy, and far softer ones the atoms' motion, so that Huang–Rhys factor can't be trusted. In our tests in GaN, this method's emission peaks were 0.15 to 0.9 eV too low."]}, "run_times": {"this_property": ["Our DFT code, r²SCAN single point, 2 runs (12 atoms): 10 s (24 k-points) and 35 s (120 k-points) on 4 vCPUs (Intel Xeon).", "Our DFT code, r²SCAN single point with band energies, 4 runs (12 atoms, 24 k-points): from 15 s (bands at 12 k-points) to 30 s (bands at 41 k-points) on 4 vCPUs (Intel Xeon), summing to 86 s.", "Our DFT code, HSE06 single point with band energies (12 atoms, 60 k-points, bands at 6 k-points): 4.6 min on 32 vCPUs (Intel Xeon).", "Our DFT code, r²SCAN single point with band energies (12 atoms, 60 k-points, bands at 4 k-points): 15 s on 4 vCPUs (Intel Xeon 6975P-C).", "Our DFT code, r²SCAN DFPT Γ-point phonons, permittivity and Born charges with their ground state (12 atoms, 60 k-points, further k-points of its own for the field's response): 2.4 min on 16 vCPUs (AMD EPYC).", "pydefect, finite-size charge corrections, 16 runs: 2 s each on 4 vCPUs (Intel Xeon), summing to 32 s.", "Its runs, timed or not, include those on the perfect crystal, and any on an element, but not those behind its hull of competing phases."]}}